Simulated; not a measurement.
{"formula": "C10H26IKN2O6", "space_group": "P-1", "property": "band gap", "method": {"name": "HSE06, without phonons or spin–orbit coupling, but for the values that name the coupling", "program": "dft"}, "notes": ["The change that spin–orbit coupling makes to the gap is from HSE06 made self-consistent with it."], "caution": "The crystal's structure or ground state is in some doubt; see the notes after the results.", "values": {"band_gap_eV": 5.95, "gap_type": "direct", "valence_top_at": "Γ", "conduction_bottom_at": "Γ", "least_direct_gap_eV": 5.95, "band_gap_with_spin_orbit_eV": 5.67, "least_direct_gap_with_spin_orbit_eV": 5.67}, "structure": {"cell": {"a": 5.646, "b": 5.546, "c": 13.739, "alpha": 84.82, "beta": 82.92, "gamma": 75.9}, "sites": [["K", "1a", 0, 0, 0], ["C", "2i", 0.2778, 0.6183, 0.7755], ["C", "2i", 0.3339, 0.3225, 0.6487], ["C", "2i", 0.3391, 0.7208, 0.2436], ["C", "2i", 0.4133, 0.3746, 0.3638], ["C", "2i", 0.4142, 0.917, 0.1683], ["O", "2i", 0.2579, 0.5121, 0.042], ["O", "2i", 0.2319, 0.0926, 0.1511], ["O", "2i", 0.3697, 0.1072, 0.869], ["N", "2i", 0.4623, 0.4598, 0.7058], ["H", "2i", 0.1503, 0.7515, 0.7323], ["H", "2i", 0.1828, 0.4988, 0.8241], ["H", "2i", 0.3511, 0.4556, 0.9811], ["H", "2i", 0.1995, 0.4593, 0.6095], ["H", "2i", 0.2106, 0.8153, 0.302], ["H", "2i", 0.2446, 0.2034, 0.7002], ["H", "2i", 0.2797, 0.4903, 0.4148], ["H", "2i", 0.2473, 0.6108, 0.2057], ["H", "2i", 0.2525, 0.3542, 0.0809], ["H", "2i", 0.3732, 0.7163, 0.8171], ["H", "2i", 0.3207, 0.2758, 0.3213], ["H", "2i", 0.4703, 0.2125, 0.5968], ["H", "2i", 0.4475, 0.7558, 0.5969], ["I", "1b", 0, 0, 0.5]], "relaxed_in": "r²SCAN+rVV10", "starting_structure": "a measured one from the Crystallography Open Database"}, "ground_state": {"method": "r²SCAN+rVV10", "program": "dft", "energy_above_hull_meV_per_atom": 115, "band_gap_eV": 5.07, "band_gap_with_spin_orbit_eV": 4.81, "magnetic_order": "none"}, "notes_on_the_results": {"notes": ["The remaining notes are on the crystal's structure and ground state.", "The crystal's relaxation moved far from the starting structure.", "Its volume ends 6% smaller than in the measured structure from which it began. The calculation leaves out thermal and zero-point expansion."], "on_the_method": {"known_error": "In our tests on crystals other than halides to which it gave 4 to 6 eV, HSE06 missed 14 measured band gaps by 0.4 eV on average, nearly always too narrow, and 28 edges of absorption by as much, either way."}}, "run_times": {"this_property": ["HSE06 single point with band energies, 2 runs (46 atoms): 24 s (16 k-points, bands at 4 k-points) and 24 s (12 k-points, bands at 1 k-point) on 16 vCPUs (AMD EPYC).", "HSE06+SOC single point with band energies (46 atoms, 12 k-points, bands at 1 k-point): 83 s on 32 vCPUs (AMD EPYC).", "Together these used 57 vCPU-minutes."]}}